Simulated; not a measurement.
{"formula": "EuGa", "space_group": "C2/m", "property": "optical response and colour of a metal", "method": {"name": "r²SCAN", "program": "dft", "known_error": "In our tests on 21 metals, its reflectance near 633 nm missed the measured one by 4 percentage points in the median, but by 19 to 28 in copper, TiN and AuAl₂, and in an earlier test by 38 in VN."}, "notes": ["The spectrum is that of independent particles, without local fields or spin–orbit coupling. The free electrons' damping isn't calculated, but taken as 0.1 eV. The transitions between bands are smeared by 0.1 eV, and their lifetimes, which would smooth peaks and dips, are left out.", "A reflectance is a flat surface's at normal incidence, and the colour is that of its mirror reflection in daylight. They and ε are means over polarisations. The film is free-standing and has that mean ε, and the sunlight is AM1.5G. The sphere is far smaller than the wavelength, and a value for a range is a mean over photon energy.", "These are the figures of the magnetic order that is given, and can change much with that order. The plasma energy and colour can be far off if the moments are false. r²SCAN misplaces the f levels of Eu, so the transitions from or to them are unreliable.", "The lowest plasmon is taken as the first energy at which ε₁ rises through zero with an ε₂ under 2, or under 5 if that zero is sharp. The strongest peak of energy loss can lie far higher. Over 8 eV ε₁ often grazes zero, so the plasmon can be many eV wide, and another zero could have counted. Its energy hasn't been tested against measurement.", "The remaining notes are on the crystal's structure and ground state.", "r²SCAN puts Eu's filled 4f levels too high, which narrows the gap of a compound of divalent Eu or closes it, and its volume can be 5% too small.", "r²SCAN can choose the wrong magnetic order in a metal."], "caution": "The crystal's structure or ground state is in some doubt; see the notes after the results.", "values": {"unscreened_plasma_energy_of_free_electrons_eV": 1.73, "least_unscreened_plasma_energy_over_polarisations_eV": 1.5, "polarisation_of_plasmon_and_onset": "in the direction in which the crystal conducts best", "lowest_plasmon_eV": 12.22, "interband_onset_eV": null, "reflectance_percent": {"450 nm": 46, "550 nm": 52, "633 nm": 54, "650 nm": 54}, "permittivity_at_633_nm": {"ε1": -1.9, "ε2": 19}, "interband_ε2": {"0.5 eV": 49, "0.75 eV": 41, "1 eV": 31, "1.25 eV": 26, "1.5 eV": 24, "2 eV": 18, "3 eV": 9.7, "5 eV": 7.2}, "plasmonic_quality_−ε1/ε2_at_633_nm": 0.1, "colour_CIELAB": {"L*": 77, "a*": 0, "b*": 6, "C*": 6}, "sunlight_absorbed_by_an_opaque_piece_percent": 46, "daylight_through_a_10_nm_film_percent": 30, "width_of_hyperbolic_range_eV": 0.0, "absorption_of_a_small_sphere_in_water_um2_per_um3": {"400 to 700 nm": 21, "700 to 1350 nm": 5.8}, "mean_interband_ε2_from_800_to_2500_nm": 33}, "structure": {"cell": {"a": 10.698, "b": 6.975, "c": 5.624, "beta": 100.01}, "sites": [["Eu", "4i", 0.1192, 0, 0.2505], ["Eu", "4i", 0.3303, 0, 0.8107], ["Ga", "8j", 0.0946, 0.3078, 0.6818]], "relaxed_in": "r²SCAN", "starting_structure": "a measured one from the Crystallography Open Database"}, "ground_state": {"method": "r²SCAN", "program": "dft", "energy_above_hull_meV_per_atom": 0, "magnetic_order": "antiferromagnetic"}, "notes_on_the_results": {"notes": ["The free electrons' plasma energy is 1.73 eV (2.1 at 38° from c, 1.5 at 48° from a and 1.5 along b). The plasmon is given for light polarised in the direction in which the crystal conducts best. That polarisation's ε₁ first rises through zero at 0.62 eV, but with an ε₂ of 41 that is too damped to count as a plasmon. The lowest zero that is sharp, or has little loss, is the plasmon at 12.22 eV.", "For light polarised in the direction in which the crystal conducts best, the ε₂ of the transitions between bands is already over 1 at 0.3 eV, the lowest energy that is looked at, so no onset is given. A clear window, in which it stays under 1 just above the plasmon, is looked for only where the plasmon lies under 5 eV.", "At 633 nm, depending on the polarisation, the reflectance runs from 49 to 57%, a contrast of 8 points.", "The absorption of a small sphere of it in water has no strong, clear peak between 0.5 and 5 eV, but rises to 71 μm² per μm³ by 5 eV. The sphere's plasmon needs ε₁ near −3.5 and a small ε₂.", "From 2.83 eV to 4.48 eV, ε₁ is negative for one polarisation and positive for another, and that is the widest of several such stretches. But to count as hyperbolic it has to be larger in size than ε₂ in both, and no such range is 0.05 eV wide. Within that stretch it comes nearest at 3.38 eV, where ε is −1.4 + 9.3i nearly perpendicular to the ab plane and 1.1 + 7.1i at 4° from a.", "The remaining notes are on the crystal's structure and ground state.", "Its volume ends 6% smaller than in the measured structure from which it began, which is beyond the usual error.", "The crystal's relaxation began in space group P-1 with 8 atoms in the primitive cell, and ended within 0.03 Å of the higher symmetry of space group C2/m."]}, "run_times": {"this_property": ["r²SCAN single point with independent-particle optics (16 atoms, 224 k-points, 210 empty bands, spin-polarised): 4.4 h on 16 vCPUs (AMD EPYC)."]}}